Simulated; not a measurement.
{"formula": "CsP5", "space_group": "Pmc2_1", "property": "spin–orbit splittings at the band edges", "method": {"name": "r²SCAN with spin–orbit coupling", "program": "dft", "known_error": "In our tests on 11 semiconductors with no atom heavier than tellurium, r²SCAN's split-off energies were typically 5% under the measured ones (in Carrier and Wei, arXiv:cond-mat/0403409), while its gaps are usually too narrow, and its spin splittings have had only one test against measurement (Sakano et al., arXiv:1205.3005)."}, "notes": ["The bands, and so the gap, were made self-consistent with spin–orbit coupling, with no atom moved.", "Coordinates of k are in the reciprocal axes of the conventional cell.", "The remaining notes are on the crystal's structure and ground state.", "The gap in r²SCAN+rVV10 is typically 20 to 30% too narrow, by our tests."], "caution": "The crystal's structure or ground state is in some doubt; see the notes after the results.", "structure": {"cell": {"a": 6.565, "b": 7.801, "c": 12.516}, "sites": [["Cs", "2a", 0, -0.0001, 0], ["Cs", "2b", 0.5, 0.1655, 0.337], ["P", "2a", 0, 0.3603, 0.2809], ["P", "2a", 0, 0.3742, 0.8278], ["P", "2a", 0, 0.4048, 0.112], ["P", "2b", 0.5, 0.2279, 0.9735], ["P", "2b", 0.5, 0.3808, 0.8267], ["P", "2b", 0.5, 0.4065, 0.1037], ["P", "4c", 0.2456, 0.4069, 0.5788], ["P", "4c", 0.2488, 0.255, 0.7336]], "relaxed_in": "r²SCAN+rVV10", "starting_structure": "a calculated one from the Open Quantum Materials Database"}, "values": {"r²SCAN_gap_without_the_coupling_eV": 1.64, "r²SCAN_gap_with_the_coupling_eV": 1.63, "valence_top_at": "near k = (0.38, 0, 0)", "conduction_bottom_at": "zone-boundary point k = (0.5, 0, 0)", "valence_spin_splitting_meV": 3, "conduction_spin_splitting_meV": 0, "conduction_spin_splitting_coefficient_α_eV_Å": "under 0.05"}, "ground_state": {"method": "r²SCAN+rVV10", "program": "dft", "energy_above_hull_meV_per_atom": 0, "magnetic_order": "none"}, "notes_on_the_results": {"notes": ["Without the coupling, neither edge is a threefold level that lies clear of the other bands, so no split-off energy is given.", "Spins at the valence edge: the band's two branches lie 2.7 meV apart. The edge lies 0.120 Å⁻¹ from the zone-boundary point k = (0.5, 0, 0), where time reversal makes them meet, and 12 meV higher than the band there. That is more than the splitting, so the edge has been moved by something else, and no linear coefficient describes it.", "Spins at the conduction edge: the band's two branches lie within 1 meV of each other. Near the zone-boundary point k = (0.5, 0, 0) they have no splitting that is linear in k, or one with a coefficient under 0.05 eV Å. The fit gives about 0.036, which is too small to be resolved here.", "The remaining notes are on the crystal's structure and ground state.", "Learned potentials relaxed some other structures of this formula and put them higher, and DFT didn't calculate them, so one may still be lower."]}, "run_times": {"this_property": ["r²SCAN single point, 2 runs (24 atoms): 17 s (18 k-points) and 59 s (72 k-points) on 4 vCPUs (Intel Xeon).", "r²SCAN single point with band energies, 3 runs (24 atoms, 18 k-points): from 16 s (bands at 17 k-points) to 54 s (bands at 38 k-points) on 4 vCPUs, summing to 1.7 min.", "r²SCAN+SOC single point with band energies (24 atoms, 18 k-points, with a search for the band edges over many further k-points): 2.8 min on 16 vCPUs (Intel Xeon).", "Together these used 57 vCPU-minutes."]}}